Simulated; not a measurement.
{"formula": "Pt2Cu5B", "space_group": "Pbam", "property": "orbital make-up of the electronic states", "method": {"name": "r²SCAN, with Löwdin's projections of the states", "program": "our DFT code", "known_error": "In our tests on 61 crystals, our DFT code and VASP agreed within 0.05 eV on a centre and 1 point on a share nine times in ten, but another choice of orbitals often changes a share by 10 to 60% of itself, and typically moves a centre by 0.1 eV, or by 0.3 for an early metal's d and 0.7 for a metal's p."}, "notes": ["Our DFT code projects the states on free atoms' orbitals, made orthogonal by Löwdin's method, and our own script averages over energy, so counts and shares are approximate.", "A shell's centre is the mean energy of the middle 80% of its filled states, over all its element's atoms, and its marks are the means around their 10% and 90% points. Its count includes its share of the bonds, so a formally empty shell has one too.", "Energies are from the Fermi level, and states are counted down to −12 eV, or −17 for B 2p. A shell may have gaps between its marks, so its centre is a mean and needn't be a level. Weight in a distant band can pull a mark far out, and the centre too.", "Densities of states are of both spins, and are converged to about 5%, except beside narrow peaks and in dips. Those at the Fermi level are averaged over about 0.1 eV, so beside a steep edge they take in its tail.", "These states are calculated without spin–orbit coupling, which would split Pt 5d."], "caution": "Some of these results are doubtful; see the notes after them.", "values": {"filled_shells": {"Pt 5d": {"electrons_per_atom": 9.0, "centre_eV": -4.38, "lower_mark_eV": -7.0, "upper_mark_eV": -1.6}, "Cu 3d": {"electrons_per_atom": 9.8, "centre_eV": -2.91, "lower_mark_eV": -4.6, "upper_mark_eV": -1.7}, "B 2p": {"electrons_per_atom": 2.6, "centre_eV": -5.5, "lower_mark_eV": -8.4, "upper_mark_eV": -1.1}}, "states_at_the_fermi_level_per_eV_per_atom": 0.31, "mean_states_per_eV_per_atom_in_ranges_from_the_fermi_level": {"−1.5 to 0 eV": 0.43, "−0.3 to 0 eV": 0.3, "0 to 0.3 eV": 0.3, "0 to 1.5 eV": 0.29}, "shares_at_the_fermi_level_percent": {"Pt 5d": 24, "Cu 3d": 22, "B 2p": 13, "the rest": 41}, "states_at_the_fermi_level_per_eV_per_atom_of_its_element": {"Pt 5d": 0.3, "Cu 3d": 0.11, "B 2p": 0.32}}, "structure": {"cell": {"a": 6.395, "b": 11.031, "c": 2.71}, "sites": [["Pt", "4g", 0.1845, 0.393, 0], ["Cu", "2b", 0, 0, 0.5], ["Cu", "4g", 0.2371, 0.6299, 0], ["Cu", "4h", 0.0214, 0.775, 0.5], ["B", "2d", 0, 0.5, 0.5]], "relaxed_in": "r²SCAN", "starting_structure": "a calculated one from the Alexandria database"}, "ground_state": {"method": "r²SCAN", "program": "our DFT code", "energy_above_hull_meV_per_atom": 79, "magnetic_order": "none"}, "notes_on_the_results": {"notes": ["Within 1.5 eV of the Fermi level the density of states, per eV and atom and averaged over about 0.1 eV, is highest (1.18) at the lower end of that range. Within 1.5 eV of the Fermi level it is lowest (0.26) at +1.20 eV.", "The rest of the states lies in shells that aren't named, such as most elements' outer s, or in no orbital, as between the atoms. At the Fermi level it is so large that the named shells are a poor description. Most metals' empty p shells aren't projected on, so their neighbours' counts and shares take in part of that weight."]}, "run_times": {"this_property": ["Our DFT code, r²SCAN single point with density of states (16 atoms, 312 k-points, 1,584-point k-mesh for the density of states): 56 s on 16 vCPUs (Intel Xeon)."]}}